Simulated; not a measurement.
{"formula": "La5PtZn2", "space_group": "Pbam", "property": "electric field gradients and quadrupole couplings", "method": {"name": "r²SCAN", "program": "dft", "known_error": "These runs use's own PAW data, which differ from the ground state's."}, "notes": ["The gradients are for atoms at rest. Vzz is the tensor's principal value of largest size. A coupling is the size of eQVzz/h, for the isotope's tabulated quadrupole moment Q (Stone, IAEA, INDC(NDS)-0833, 2021). A site's number counts its element's sites in the structure's order.", "Spin–orbit coupling is left out, which can move the gradients at and beside Pt. In our tests it moved some heavy elements' by next to nothing, and Bi's in Bi₂Se₃ by over half.", "At La1, La2, La3 and Zn, a coarser mesh of k-points may change the gradient by up to a quarter, or by 0.04 × 10²¹ V/m² where it is small.", "We haven't compared a gradient at Pt with measurement, so the known error doesn't cover it."], "caution": "Some of these results are doubtful; see the notes after them.", "values": {"sites": {"La1": {"Vzz_1e21_V_per_m2": -3.83, "asymmetry": 0.9, "isotope": "139La", "quadrupole_coupling_size_MHz": 19.1, "highest_NQR_line_MHz": 3.73}, "La2": {"Vzz_1e21_V_per_m2": 9.72, "asymmetry": 0.52, "isotope": "139La", "quadrupole_coupling_size_MHz": 48.4, "highest_NQR_line_MHz": 10.1}, "La3": {"Vzz_1e21_V_per_m2": 2.27, "asymmetry": 0.27, "isotope": "139La", "quadrupole_coupling_size_MHz": 11.3, "highest_NQR_line_MHz": 2.41}, "Pt": {"Vzz_1e21_V_per_m2": 36.1, "asymmetry": 0.19, "Vzz_axis": "towards a neighbouring La"}, "Zn": {"Vzz_1e21_V_per_m2": -1.96, "asymmetry": 0.88, "isotope": "67Zn", "quadrupole_coupling_size_MHz": 5.8, "highest_NQR_line_MHz": 1.56}}}, "structure": {"cell": {"a": 6.924, "b": 12.749, "c": 5.255}, "sites": [["La", "2a", 0, 0, 0], ["La", "4g", 0.155, 0.2941, 0], ["La", "4h", 0.1653, 0.6021, 0.5], ["Pt", "2c", 0, 0.5, 0], ["Zn", "4h", 0.1041, 0.851, 0.5]], "relaxed_in": "r²SCAN", "starting_structure": "a calculated one from the Alexandria database"}, "ground_state": {"method": "r²SCAN", "program": "dft", "energy_above_hull_meV_per_atom": 58, "magnetic_order": "none"}, "notes_on_the_results": {"notes": ["By Löwdin's projections in the DFT code, Pt's d orbitals hold 8.90 electrons, and dxy + dx²−y² − (dxz + dyz)/2 − dz² is +0.10, with z along the axis of Vzz. These counts move charge from anions to cations, so they compare only between sites with like neighbours, and to about 0.03 electron. A positive imbalance makes Vzz more positive, but uneven p orbitals, which aren't counted, often outweigh it.", "The gradient at Pt is what is left of large parts that cancel.", "Where the asymmetry is near 1, Vzz's sign and axis say little."]}, "run_times": {"this_property": ["r²SCAN single point with electric field gradients (16 atoms, 432 k-points): 3.9 min on 4 vCPUs (Intel Xeon).", "r²SCAN single point with electric field gradients on a coarser k-mesh as a check (16 atoms, 210 k-points): 2.2 min on 4 vCPUs (Intel Xeon).", "r²SCAN single point (16 atoms, 210 k-points): 46 s on 16 vCPUs (Intel Xeon).", "Together these used 37 vCPU-minutes."]}}